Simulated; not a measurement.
{"formula": "ZnIn2Te4", "space_group": "I-42m", "property": "large polarons", "method": {"name": "r²SCAN+rVV10, by Fröhlich's model and Feynman's solution of it, from the band masses, the Born charges and the vibrations at Γ, with the response to a field in r²SCAN", "program": "dft", "known_error": "In our tests on six simple semiconductors and halides, the electrons' coupling lay within 20% of the value that follows from measurements in five (listed by Devreese, arXiv:cond-mat/0004497) and was half of it in CuCl (whose measured phonon we took from memory), and holes, edges of d or f bands and compounds of Pb, Bi or Po weren't tested."}, "notes": ["Spin–orbit coupling is left out. Where an edge is made of the levels of In or Te, other than s levels, it can change that carrier's mass severalfold, and the other values change with the mass.", "Masses are in electron masses, at the polar phonons' energy from each band edge, and α is the Fröhlich coupling. The model leaves out short-range forces, which can trap a carrier whatever its α.", "Here k is in the reciprocal vectors of the cell that is given.", "The remaining notes are on the crystal's structure and ground state.", "Without spin–orbit coupling, a narrow gap in r²SCAN+rVV10 of a compound of Sb, Te, Hg or Tl can be too wide as well as too narrow.", "With spin–orbit coupling a gap in r²SCAN+rVV10 is usually too narrow, so it needn't be nearer the real one than the gap without."], "caution": "Some of these results are doubtful; see the notes after them.", "values": {"electron_frohlich_coupling": null, "electron_polaron_binding_meV": null, "electron_polaron_mass_m_e": null, "hole_frohlich_coupling": 0.508, "hole_polaron_binding_meV": 10, "hole_polaron_mass_m_e": 0.48, "mean_longitudinal_polar_phonon_meV": 20}, "structure": {"cell": {"a": 6.195, "c": 12.246}, "sites": [["Zn", "2a", 0, 0, 0], ["In", "4d", 0, 0.5, 0.25], ["Te", "8i", 0.2363, 0.2363, 0.3927]], "relaxed_in": "r²SCAN+rVV10", "starting_structure": "a calculated one from the Alexandria database"}, "ground_state": {"method": "r²SCAN+rVV10", "program": "dft", "energy_above_hull_meV_per_atom": 0, "magnetic_order": "none"}, "notes_on_the_results": {"notes": ["ε∞ is 8.76 and ε₀ is 11.8, and 1/ε∞ − 1/ε₀, as a mean over directions, is 0.0292. The longitudinal polar modes that screen most lie between 10 and 24 meV.", "Electrons, at Γ: the conductivity mass is 0.13, and α uses ⟨√m⟩² = 0.13. Summed over the polar modes, α is 0.28, and with a mean phonon of 20 meV the length √(ħ/2mω) is 38.1 Å. The polaron is bound by 5.6 meV, and its mass is 0.14. None of these numbers for the electrons counts as a value, since in r²SCAN+rVV10 another valley at the zone-boundary point k = (0, 0, 1), or a flat stretch of the band, lies within 0.05 eV of their edge, and the model leaves that out.", "Holes, at Γ: the conductivity mass is 0.43, and α uses ⟨√m⟩² = 0.43, over 2 bands. Summed over the polar modes, α is 0.51, and with a mean phonon of 20 meV the length √(ħ/2mω) is 21.2 Å. The polaron is bound by 10.2 meV, and its mass is 0.48. By direction and band, the masses run from about 0.096 to 2.9 or more, so one mass stands for them only roughly.", "With so narrow a calculated gap, ε∞ and a light band's mass can be far off, and the polarons' values with them."]}, "run_times": {"this_property": ["r²SCAN+rVV10 finite-difference Γ-point phonons with their ground state (7 atoms, 5×5×5 k-mesh): 30 s on 16 vCPUs (AMD EPYC).", "r²SCAN DFPT permittivity and Born charges with their ground state (7 atoms, 5×5×5 k-mesh, 7×7×7 k-mesh for the density and further k-points of its own for the field's response): 39 s on 16 vCPUs (AMD EPYC).", "r²SCAN+rVV10 single point with band energies, 4 runs (7 atoms, 36 k-points): from 9 s (bands at 23 k-points) to 28 s (bands at 11 k-points) on 4 vCPUs, summing to 64 s.", "Together these used 23 vCPU-minutes."]}}